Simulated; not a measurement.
{"defect": "interstitial H", "place": "2.4 Å into the amorphous SiO₂ from interface 1, the metal face, (0001), of Al₀.₂₅Ga₀.₇₅N under SiO₂", "stack": "SiO₂ on the polar faces of Al₀.₂₅Ga₀.₇₅N", "series": ["interstitial H in a stack of SiO₂ on the polar faces of Al₀.₂₅Ga₀.₇₅N, by its depth at interface 1, the metal face, (0001), of Al₀.₂₅Ga₀.₇₅N under SiO₂"], "model": "The clean cell has 266 atoms and is 11.5 × 11.5 Å in the plane. It repeats 12 Å of Al₀.₂₅Ga₀.₇₅N and 13 Å of amorphous SiO₂, with no vacuum. In the plane the Al₀.₂₅Ga₀.₇₅N has r²SCAN's lattice constant of GaN (a = 3.184 Å). About a quarter of each plane's cations are Al, at random, but its band edges are an ordered alloy's. The film is one small, fully bonded network of about 2.3 g/cm³, which stands in for the glass. Interface 1 has nine Ga–O and three Al–O bonds to the film. Interface 2 has seven N–Si and four N–Ga bonds to the film, with four Ga atoms in the film beside it. Both faces' bonding was chosen by counting electrons, to fill every bond and to offset the crystal's polarisation. The cell has one threefold Al atom and three threefold O atoms. The cell began with the bonds of a model of SiO₂ on the polar faces of GaN. That is one of 48 networks that were annealed by switching bonds under a model of springs, with six H atoms on chosen sorts of site. The learned potential PET-MAD relaxed the lowest, and r²SCAN chose among eight for a low energy, a clean gap, a small field in the channel and a usual density. The cell was aged until 47 anneals and pushes with PET-MAD proposed nothing that r²SCAN put 0.01 eV lower. r²SCAN then relaxed its atoms and its period. A real interface has many local structures, and this is only one.", "method": "Plane-wave PAW DFT in our DFT code, with waves that fade out about a cutoff of 510 eV and end at 561, the one k-point (¼, ¼, ¼) and 0.01 eV of Gaussian smearing. The meta-GGA r²SCAN and the screened hybrid HSE06 each relaxed all the atoms, at a fixed lattice. The learned potential PET-MAD, which knows no charge, relaxed 70 starts near this site and proposed 22 forms. Rough neutral single points, and then the relaxed states' orbitals, suggested which charges could be stable with the Fermi level between about -1.0 and 5.3 eV on HSE06's scale below. No charge past ±4 was tried, nor past ±2 in a cell that differs from the clean one only by an O atom or an added H. r²SCAN relaxed the likeliest forms, and some that were built by rule, with the charge +1, 0 or −1. In each charge that it held, it also relaxed any new form among the lowest two that another learned potential found from those forms and 32 or more distortions. That search had two rounds, whose starts and forms are counted together, repeats included. The second had more and other distortions, and handed up to twice as many forms to r²SCAN. HSE06 relaxed the lowest of them and further starts, with the charge +1, 0 or −1. Each charge's lowest state was then solved again, in every functional, with a free spin and a search for lower electronic states. A charge counts only if it stays at the defect. Its periodic images are removed by this study's own solution of Komsa and Pasquarello's model, with a Gaussian charge and a fitted dipole between layers of calculated permittivity, lined up at the far atoms. As a check, HSE06 relaxed each state again in a cell of twice the area, without that search. A layer's band edges are calculated apart, in the same functional on a k-mesh, and lined up by the potential at its inner atoms. They are the bulk material's, and lack a thin layer's confinement, though a monolayer's are those of the lone sheet. A crystal's have r²SCAN's shift from spin–orbit coupling, which nothing else has, and a glass's lie in the tails of its bands. No energy has vibrations or temperature.", "known_errors": "Against 10 measured levels of dangling bonds at Si and SiC under SiO₂, HSE06 was 0.58 eV off on average (28% of the gap). That failed our check, as it did no better between like cases than predicting no change. On Si its +1/0 levels were on average 0.31 eV too low (28%), and its 0/−1 levels 0.13 eV too high (12%). On SiC those of a C adatom over a second-layer C, which may not be the measured centre, were 2.01 eV too high (62%). On the hollow site, which was tried afterwards, its +1/0 level was 0.43 eV too low (13%), and its 0/−1 level 0.92 eV too high (28%). Against 46 measured levels of main-group defects in bulk crystals, placed in the middle of such stacks' channels, HSE06 gave a value for 43, and was 0.13 eV off on average (7% of the gap). That missed our marks, but beat predicting no change between like cases. Against 24 measured levels of transition metals placed likewise, HSE06 was 0.18 eV off on average (13% of the gap). That passed our check. Against 9 measured levels in insulators, which are less surely assigned, HSE06 gave a value for 7, and was 0.54 eV off on average (8% of the insulator's calculated gap), mostly too low. That missed our marks, but beat predicting no change between like cases. Against 36 measured valence offsets at insulators, HSE06 was 0.73 eV off on average (36% of their size), mostly too low. That missed our marks, but beat predicting no change between like cases. HSE06's isotropic hyperfine couplings were a median of 22% from 9 measured ones. That missed our marks, but beat predicting no change between like cases. This stack's HSE06 barrier for holes from Al₀.₂₅Ga₀.₇₅N into amorphous SiO₂, at its (0001) face, is 2.27 eV (70%) under one laboratory's measurement. A 4×4 k-mesh moved r²SCAN's formation energies of seven defects by up to 0.03 eV (about 1%) in a stack on Si that is 12 Å wide, and a Si vacancy's by 0.18 eV (about 5%) in one of 11 Å. The search for forms had one round unless the method says two, and it can miss a lower one, above all in a glass. After one round, a harder search put some charge over 0.1 eV lower in r²SCAN in 18 of 70 random defects, by 0.55 eV on average (19% of those formation energies) and up to 1.3. After two, a third round did so in 8 of 50 others, by 0.47 eV on average (23% of those formation energies) and up to 1.0. A state with fewer than two unpaired electrons had our DFT code's light search for lower electronic states, and its standard one lowered none of 180 such states. In 139 defects, VASP's r²SCAN levels on the same structures differed by 0.02 eV on average (0.8% of the first layer's HSE06 gap).", "notes": ["In HSE06's charge 0 the H is no atom or hydride, but still a proton on an anion, and each electron beyond charge +1 lies on the stack's own atoms beside it.", "The defect may have further levels in its own layer's wider gap, since a charge whose orbital lies in the bands of Al₀.₂₅Ga₀.₇₅N can't be kept on it here.", "In charge −1 it lies 0.8 Å into the amorphous SiO₂ from interface 1, the metal face, (0001), of Al₀.₂₅Ga₀.₇₅N under SiO₂.", "At a level outside the gap of Al₀.₂₅Ga₀.₇₅N, one of the two charges would in time give its carrier to those bands. It stays at the defect here, since this thin cell's gap is wider or its own atoms hold it."], "conventions": "Edges, levels and orbitals count from each functional's own valence edge of Al₀.₂₅Ga₀.₇₅N, where that layer comes nearest to the defect. A formation energy has the Fermi level there, and exchanges atoms with H₂ molecules. Atoms keep their numbers in the clean stack. The near atoms' places count from the defect's centre, with z across the layers. Each is at its periodic image nearest that, so a bond may cross the cell's edge. An IAO charge is an atom's charge in our DFT code's intrinsic atomic orbitals. A distortion includes any shift of whole layers against each other, which so small a cell can exaggerate.", "band_edges_eV": {"HSE06": {"Al₀.₂₅Ga₀.₇₅N": {"valence": 0.0, "conduction": 3.72}, "amorphous SiO₂": {"valence": -1.0, "conduction": 6.47}}, "HISS": {"Al₀.₂₅Ga₀.₇₅N": {"valence": 0.0, "conduction": 4.6}, "amorphous SiO₂": {"valence": -1.26, "conduction": 7.28}}, "TASK": {"Al₀.₂₅Ga₀.₇₅N": {"valence": 0.0, "conduction": 3.68}, "amorphous SiO₂": {"valence": -0.9, "conduction": 7.59}}, "r²SCAN": {"Al₀.₂₅Ga₀.₇₅N": {"valence": 0.0, "conduction": 2.9}, "amorphous SiO₂": {"valence": -0.74, "conduction": 5.62}}, "G₀W₀ from HSE06, in the bulk crystal, on HSE06's scale, with no like correction to the defect's levels": {"known_error": "G₀W₀'s edges aren't shown to be better than the hybrids'. It has no vertex terms or vibrations, its gap of Si is 1.41 eV, or 26% over the 1.12 measured at room temperature, and a start from r²SCAN made seven crystals' gaps 6 to 15% narrower.", "Al₀.₂₅Ga₀.₇₅N": {"valence": -0.83, "conduction": 3.65}}}, "lowest held charges as the Fermi level rises through the gap of Al₀.₂₅Ga₀.₇₅N": {"HSE06": ["+1", "−1"], "HISS": ["+1", "−1"], "TASK": ["+1", "−1"], "r²SCAN": ["+1", "−1"]}, "charge_transition_levels": [{"charges": "+1/0", "eV": {"HSE06": 3.85, "HISS": 4.35, "TASK": 3.51, "r²SCAN": 3.25}, "against Al₀.₂₅Ga₀.₇₅N": {"over the conduction edge": ["HSE06", "r²SCAN"], "in the gap": ["HISS", "TASK"]}, "in_HSE06": {"both_charges_can_be_the_lowest": false, "mass_weighted_distortion_angstrom_root_u": 11.5, "that without the shift of the whole Al₀.₂₅Ga₀.₇₅N against the rest": 10.4, "note": "The two charges differ in their bonds, so the distortion and any relaxation energy include that rebonding, which may have a barrier.", "from the edges of Al₀.₂₅Ga₀.₇₅N, eV": {"over_valence": 3.85, "under_conduction": -0.13}, "from the edges of amorphous SiO₂, eV": {"over_valence": 4.85, "under_conduction": 2.62}, "at the fixed atoms of charge 0": {"vertical_level_eV": 2.45, "relaxation_energy_eV": 1.4}, "eV in a cell of twice the area": 3.84}}, {"charges": "+1/−1", "eV": {"HSE06": 2.82, "HISS": 3.28, "TASK": 2.1, "r²SCAN": 2.19}, "against Al₀.₂₅Ga₀.₇₅N": {"in the gap": ["HSE06", "HISS", "TASK", "r²SCAN"]}, "in_HSE06": {"both_charges_can_be_the_lowest": true, "mass_weighted_distortion_angstrom_root_u": 19.4, "that without the shift of the whole Al₀.₂₅Ga₀.₇₅N against the rest": 15.8, "note": "The two charges differ in their bonds, so the distortion and any relaxation energy include that rebonding, which may have a barrier.", "from the edges of Al₀.₂₅Ga₀.₇₅N, eV": {"over_valence": 2.82, "under_conduction": 0.9}, "from the edges of amorphous SiO₂, eV": {"over_valence": 3.83, "under_conduction": 3.65}, "eV in a cell of twice the area": 2.76}}, {"charges": "0/−1", "eV": {"HSE06": 1.79, "HISS": 2.21, "TASK": 0.7, "r²SCAN": 1.12}, "against Al₀.₂₅Ga₀.₇₅N": {"in the gap": ["HSE06", "HISS", "TASK", "r²SCAN"]}, "in_HSE06": {"both_charges_can_be_the_lowest": false, "mass_weighted_distortion_angstrom_root_u": 24.3, "that without the shift of the whole Al₀.₂₅Ga₀.₇₅N against the rest": 19.1, "note": "The two charges differ in their bonds, so the distortion and any relaxation energy include that rebonding, which may have a barrier.", "from the edges of Al₀.₂₅Ga₀.₇₅N, eV": {"over_valence": 1.79, "under_conduction": 1.93}, "from the edges of amorphous SiO₂, eV": {"over_valence": 2.8, "under_conduction": 4.67}, "eV in a cell of twice the area": 1.69}}], "U = E(q+1) + E(q−1) − 2E(q), in eV, by q": {"0": {"HSE06": -2.06, "HISS": -2.15, "TASK": -2.81, "r²SCAN": -2.13}}, "charge_states": [{"charge": "+1", "formation_energy_eV": {"HSE06": -2.65, "HISS": -3.17}, "in_HSE06": {"net_spin_moment_mu_B": 0, "atoms": [{"atom": "H267", "bonds_angstrom": {"O241": 0.966}, "iao_charge": 0.43}, {"atom": "Ga150", "bonds_angstrom": {"N129": 1.881, "N135": 1.895, "N134": 1.905}, "bond_angles_degrees": [114.1, 116.5, 116.7], "iao_charge": 0.95, "iao_charge_in_the_clean_stack": 0.94}, {"atom": "O243", "bonds_angstrom": {"Si204": 1.637, "Si185": 1.687}, "bond_angles_degrees": [138.5], "iao_charge": -0.88, "iao_charge_in_the_clean_stack": -0.83}], "new_bonds_angstrom": {"O241–H267": 0.97}, "broken_bonds_angstrom": {"Ga150–O243": 2.76}, "largest_move_of_a_host_atom_angstrom": {"within 5 Å": 0.33, "beyond": 0.15}, "included_correction_for_periodic_images_eV": 0.13, "near_atoms_angstrom": {"O229": [-1.35, 0.03, -1.08], "O233": [1.41, -0.5, 1.21], "O250": [-1.29, 0.49, 1.64], "Si197": [-2.19, 0.3, 0.27], "Si180": [0.76, -2.01, 1.39], "O225": [0.02, -2.62, 0.09], "H267": [1.62, 2.14, -0.67], "O247": [2.32, -0.72, -1.34], "O262": [-0.42, -1.81, 2.48], "Si184": [-0.77, -0.32, 2.99], "Si182": [2.61, 0.56, 1.62], "Ga143": [-1.41, 0.11, -2.92], "O241": [1.19, 2.82, -1.19], "O219": [-3.04, 1.66, -0.03], "O259": [-3.33, -0.83, 0.51], "O254": [2.26, 2.16, 1.78], "Ga146": [1.78, -0.71, -3.07], "Si204": [1.11, 4.41, -0.54], "O243": [2.65, 4.95, -0.68], "N134": [1.32, 4.18, -3.79], "Si185": [3.91, -5.05, -0.72], "Ga150": [3.1, 4.73, -3.4], "N135": [4.47, 3.46, -3.69], "N129": [3.93, -4.96, -3.89]}}, "change of HSE06's formation energy in a cell of twice the area, eV": 0.03}, {"charge": "0", "formation_energy_eV": {"HSE06": 1.2, "HISS": 1.19, "r²SCAN": 1.26}, "in_HSE06": {"net_spin_moment_mu_B": 1, "atoms": [{"atom": "H267", "bonds_angstrom": {"O229": 0.965}, "iao_charge": 0.41}, {"atom": "Ga143", "bonds_angstrom": {"N128": 2.04, "N125": 2.049, "N131": 2.05}, "bond_angles_degrees": [106.1, 106.7, 109.5], "iao_charge": 0.62, "iao_charge_in_the_clean_stack": 0.95}, {"atom": "Ga137", "bonds_angstrom": {"N124": 1.868, "N132": 1.888, "N121": 1.925}, "bond_angles_degrees": [111.0, 113.8, 122.6], "iao_charge": 0.98, "iao_charge_in_the_clean_stack": 0.98}, {"atom": "O151", "bonds_angstrom": {"Si191": 1.608, "Ga140": 1.86}, "bond_angles_degrees": [139.3], "iao_charge": -0.86, "iao_charge_in_the_clean_stack": -0.82}, {"atom": "Ga142", "bonds_angstrom": {"N135": 1.886, "N126": 1.899, "N121": 1.899}, "bond_angles_degrees": [114.5, 115.2, 117.6], "iao_charge": 1.0, "iao_charge_in_the_clean_stack": 0.99}, {"atom": "O154", "bonds_angstrom": {"Si178": 1.636, "Al144": 1.809}, "bond_angles_degrees": [141.0], "iao_charge": -0.92, "iao_charge_in_the_clean_stack": -0.86}, {"atom": "O229", "bonds_angstrom": {"H267": 0.965, "Si197": 1.626}, "bond_angles_degrees": [117.9], "iao_charge": -0.82, "iao_charge_in_the_clean_stack": -0.88}], "new_bonds_angstrom": {"O229–H267": 0.97}, "broken_bonds_angstrom": {"Ga137–O151": 2.75, "Ga142–O154": 2.8, "Ga143–O229": 2.75}, "largest_move_of_a_host_atom_angstrom": {"within 5 Å": 0.99, "beyond": 0.37}, "hirshfeld_spins": {"Ga143": 0.45, "N131": 0.09, "N125": 0.09, "N128": 0.07}, "hyperfine_couplings_MHz": [{"atom": "Ga143", "isotope": "Ga-69", "isotropic": 4079.1, "principal_values": [4001.7, 4003.6, 4231.8]}, {"atom": "O229", "isotope": "O-17", "isotropic": -103.3, "principal_values": [-116.0, -97.0, -96.9]}, {"atom": "N125", "isotope": "N-14", "isotropic": 61.5, "principal_values": [57.8, 58.0, 68.8]}, {"atom": "N131", "isotope": "N-14", "isotropic": 48.8, "principal_values": [44.6, 44.8, 57.0]}], "localised_orbitals": [{"eV": 2.9, "spin": "up", "filling": 1.0, "share_on_the_near_atoms": 0.54, "largest_shares": {"Ga143": 0.43, "N125": 0.1, "N131": 0.09, "O229": 0.08}}], "included_correction_for_periodic_images_eV": 0.0, "near_atoms_angstrom": {"H267": [0.0, 0.0, 0.0], "O229": [-0.92, 0.08, -0.28], "O233": [1.37, -0.49, 1.35], "Si197": [-2.05, 0.34, 0.86], "O225": [0.07, -2.55, 0.28], "O250": [-1.31, 0.49, 2.3], "Si180": [0.81, -2.03, 1.6], "O247": [2.26, -0.8, -1.31], "Si182": [2.6, 0.56, 1.69], "O219": [-2.79, 1.7, 0.5], "Ga143": [-1.48, 0.16, -2.98], "O241": [1.12, 2.86, -1.32], "O262": [-0.31, -1.89, 2.76], "O259": [-3.21, -0.79, 0.78], "Si184": [-0.68, -0.48, 3.46], "Ga146": [1.73, -0.67, -3.06], "O254": [2.23, 2.14, 1.9], "Si191": [-1.06, -3.69, 0.0], "N128": [-0.09, -1.16, -3.67], "O151": [-1.12, -3.87, -1.59], "N131": [-1.06, 2.04, -3.7], "Ga140": [-0.58, -2.98, -3.14], "Si178": [-3.26, 3.17, 0.1], "O154": [-3.43, 3.27, -1.52], "N125": [-3.27, -0.37, -3.81], "Al144": [-2.47, 3.19, -3.05], "N124": [-2.34, -3.38, -3.94], "N126": [-4.09, 2.63, -3.91], "N132": [-1.92, 4.92, -3.74], "N135": [4.32, 3.49, -3.75], "Ga137": [-2.7, -5.15, -3.45], "Ga142": [-5.36, 3.96, -3.44], "N121": [-4.94, 5.76, -3.84]}}, "change of HSE06's formation energy in a cell of twice the area, eV": 0.02}, {"charge": "−1", "formation_energy_eV": {"HSE06": 2.99, "HISS": 3.39, "r²SCAN": 2.38}, "in_HSE06": {"net_spin_moment_mu_B": 0, "atoms": [{"atom": "H267", "bonds_angstrom": {"Si204": 1.645, "Al144": 1.744}, "bond_angles_degrees": [133.3], "iao_charge": -0.24}, {"atom": "Al144", "bonds_angstrom": {"H267": 1.744, "N131": 1.864, "N132": 1.874, "N126": 1.886}, "bond_angles_degrees": [96.7, 99.3, 110.0, 111.7, 117.2, 121.4], "iao_charge": 1.05, "iao_charge_in_the_clean_stack": 1.19}, {"atom": "O154", "bonds_angstrom": {"Si178": 1.591, "Ga142": 1.83}, "bond_angles_degrees": [151.8], "iao_charge": -0.87, "iao_charge_in_the_clean_stack": -0.86}, {"atom": "Si204", "bonds_angstrom": {"O261": 1.58, "O241": 1.58, "O265": 1.605, "H267": 1.645}, "bond_angles_degrees": [100.9, 101.1, 102.2, 108.8, 119.4, 120.3], "iao_charge": 1.68, "iao_charge_in_the_clean_stack": 1.77}, {"atom": "O243", "bonds_angstrom": {"Si185": 1.623, "Ga150": 1.826}, "bond_angles_degrees": [112.8], "iao_charge": -0.86, "iao_charge_in_the_clean_stack": -0.83}], "new_bonds_angstrom": {"Al144–H267": 1.74, "Si204–H267": 1.64}, "broken_bonds_angstrom": {"Al144–O154": 3.47, "Si204–O243": 3.78}, "largest_move_of_a_host_atom_angstrom": {"within 5 Å": 1.46, "beyond": 0.69}, "included_correction_for_periodic_images_eV": 0.17, "near_atoms_angstrom": {"O233": [1.23, -0.54, 1.13], "O229": [-1.47, 0.11, -1.09], "O250": [-1.47, 0.5, 1.66], "Si197": [-2.34, 0.38, 0.24], "Si180": [0.61, -2.04, 1.31], "O225": [-0.12, -2.72, 0.03], "O247": [2.29, -0.91, -1.34], "Si182": [2.42, 0.52, 1.53], "O241": [0.83, 2.5, -1.3], "O262": [-0.58, -1.84, 2.4], "Si184": [-0.93, -0.36, 2.96], "Ga143": [-1.26, 0.14, -2.93], "O254": [2.01, 2.1, 1.75], "O259": [-3.46, -0.79, 0.5], "O219": [-3.14, 1.78, -0.05], "Ga146": [1.92, -0.69, -3.09], "Si204": [-0.11, 3.68, -0.83], "O265": [-0.59, 3.76, 0.7], "H267": [-1.51, 3.27, -1.58], "N131": [-0.77, 1.9, -3.77], "Al144": [-2.0, 3.2, -3.25], "Si178": [-4.0, 3.15, -0.01], "O261": [0.15, 5.14, -1.36], "N126": [-3.74, 2.68, -3.75], "O154": [-4.88, 3.34, -1.32], "O243": [3.41, 4.99, -1.26], "N132": [-1.63, 4.97, -3.75], "Ga150": [3.27, 4.75, -3.07], "Si185": [4.21, -4.95, -0.86], "Ga142": [-5.12, 3.95, -3.03]}}, "change of HSE06's formation energy in a cell of twice the area, eV": -0.09, "higher_forms_without_the_electronic_search": {"HSE06": [{"eV_higher": 0.12, "net_spin_moment_mu_B": 0, "new_bonds_angstrom": {"Al144–H267": 1.54}, "broken_bonds_angstrom": {"Al144–O154": 3.2}}], "r²SCAN": [{"eV_higher": 0.12, "net_spin_moment_mu_B": 0, "new_bonds_angstrom": {"Al144–H267": 1.54}, "broken_bonds_angstrom": {"Al144–O154": 3.22, "Ga150–O243": 2.65}}, {"eV_higher": 0.2, "net_spin_moment_mu_B": 0, "new_bonds_angstrom": {"Ga139–Si204": 2.43, "Al144–O261": 1.81, "O261–H267": 1.01}, "broken_bonds_angstrom": {"Ga139–O261": 3.16, "Al144–O154": 3.39, "Si204–O243": 3.57}}, {"eV_higher": 0.77, "net_spin_moment_mu_B": 0, "new_bonds_angstrom": {"Al144–O263": 1.73, "Si178–H267": 1.64, "Si181–H267": 1.57, "Si204–O263": 1.65}, "broken_bonds_angstrom": {"Al144–O154": 3.3, "Si178–O263": 2.67, "Si181–O263": 3.06, "Si204–O243": 3.97}}, {"eV_higher": 1.07, "net_spin_moment_mu_B": 0, "new_bonds_angstrom": {"Al144–Si204": 2.53, "O241–H267": 0.97}, "broken_bonds_angstrom": {"Al144–O154": 3.47, "Si204–O243": 4.19}}, {"eV_higher": 1.52, "net_spin_moment_mu_B": 0, "new_bonds_angstrom": {"Ga143–H267": 1.8, "Ga147–H267": 1.79}}, {"eV_higher": 2.2, "net_spin_moment_mu_B": 0, "new_bonds_angstrom": {"O229–H267": 0.96}, "broken_bonds_angstrom": {"Ga137–O151": 2.64, "Ga142–O154": 2.85, "Ga143–O229": 2.92}}, {"eV_higher": 2.67, "net_spin_moment_mu_B": 0, "new_bonds_angstrom": {"Si197–H267": 1.51}}]}}], "agreement_of_the_functionals": {"formation_energies_of_one_sign": "3 of 3"}, "run_times": ["r²SCAN relaxation in our DFT code, 22 runs (266 to 267 atoms): 43 to 435 s each on 16 vCPUs (AMD EPYC, Intel Xeon, Intel Xeon 6975P-C).", "search of the defect's forms with the learned potential PET-MAD, 2 runs (267 atoms): 462 to 596 s each on 16 vCPUs (AMD EPYC).", "r²SCAN single point with a search for lower states in our DFT code, 4 runs (266 to 267 atoms): 146 to 735 s each on 16 vCPUs (AMD EPYC, Intel Xeon).", "r²SCAN rough single points on the proposed forms in our DFT code, 3 runs (267 atoms): 133 to 272 s each on 16 vCPUs (AMD EPYC, Intel Xeon).", "relaxations with a learned potential, and not DFT, 6 runs (267 atoms): 8 to 19 s each on one shared H100.", "HSE06 relaxation in our DFT code, 4 runs (266 to 533 atoms): 25 to 98 s each on one H100.", "HSE06 single point with a search for lower states in our DFT code (266 atoms): 35 s on one H200.", "HSE06 relaxation in our DFT code, 3 runs (267 atoms): 581 to 1,096 s each on 16 vCPUs (Intel Xeon).", "HSE06 relaxation in our DFT code (267 atoms): 569 s on 32 vCPUs (AMD EPYC).", "HSE06 single point with a search for lower states in our DFT code, 4 runs (267 atoms): 670 to 881 s each on 32 vCPUs (AMD EPYC, Intel Xeon).", "HISS single point with a search for lower states in our DFT code, 3 runs (267 atoms): 953 to 2,020 s each on 32 vCPUs (AMD EPYC 9755, Intel Xeon).", "HISS single point with a search for lower states in our DFT code (266 atoms): 73 s on one H100.", "TASK single point with a search for lower states in our DFT code, 4 runs (266 to 267 atoms): 122 to 373 s each on 16 vCPUs (AMD EPYC, Intel Xeon 6975P-C).", "HSE06 relaxation in our DFT code (532 atoms): 41 s on one H200."]}